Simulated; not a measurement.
{"formula": "Hf2NiPdCu2In2", "space_group": "P-4m2", "property": "optical response and colour of a metal", "method": {"name": "r²SCAN", "program": "dft", "known_error": "In our tests on 21 metals, its reflectance near 633 nm missed the measured one by 4 percentage points in the median, but by 19 to 28 in copper, TiN and AuAl₂, and in an earlier test by 38 in VN."}, "notes": ["The spectrum is that of independent particles, without local fields or spin–orbit coupling. The free electrons' damping isn't calculated, but taken as 0.1 eV. The transitions between bands are smeared by 0.1 eV, and their lifetimes, which would smooth peaks and dips, are left out.", "A reflectance is a flat surface's at normal incidence, and the colour is that of its mirror reflection in daylight. They and ε are means over polarisations. The film is free-standing and has that mean ε, and the sunlight is AM1.5G. The sphere is far smaller than the wavelength, and a value for a range is a mean over photon energy. The dip is the lowest clear local minimum from 390 to 750 nm, and its place is only rough.", "r²SCAN puts the filled d bands of Cu too high, so any transitions from them begin too low, in a true metal by some tenths of an eV.", "The lowest plasmon is taken as the first energy at which ε₁ rises through zero with an ε₂ under 2, or under 5 if that zero is sharp. The strongest peak of energy loss can lie far higher. Over 8 eV ε₁ often grazes zero, so the plasmon can be many eV wide, and another zero could have counted. Its energy hasn't been tested against measurement."], "values": {"unscreened_plasma_energy_of_free_electrons_eV": 3.9, "least_unscreened_plasma_energy_over_polarisations_eV": 3.77, "polarisation_of_plasmon_and_onset": "none, as they are those of the mean ε", "lowest_plasmon_eV": 13.47, "interband_onset_eV": null, "reflectance_percent": {"450 nm": 37, "550 nm": 41, "633 nm": 50, "650 nm": 53}, "permittivity_at_633_nm": {"ε1": -1.6, "ε2": 14}, "dip_in_reflectance": {"wavelength_nm": 450, "reflectance_percent": 37}, "interband_ε2": {"0.5 eV": 19, "0.75 eV": 26, "1 eV": 32, "1.25 eV": 30, "1.5 eV": 25, "2 eV": 13, "3 eV": 11, "5 eV": 12}, "plasmonic_quality_−ε1/ε2_at_633_nm": 0.12, "colour_CIELAB": {"L*": 71, "a*": 5, "b*": 5, "C*": 7}, "sunlight_absorbed_by_an_opaque_piece_percent": 49, "daylight_through_a_10_nm_film_percent": 36, "width_of_hyperbolic_range_eV": 0.0, "absorption_of_a_small_sphere_in_water_um2_per_um3": {"400 to 700 nm": 15, "700 to 1350 nm": 5.2}, "mean_interband_ε2_from_800_to_2500_nm": 28}, "structure": {"cell": {"a": 4.484, "c": 6.434}, "sites": [["Hf", "2g", 0, 0.5, 0.2398], ["Ni", "1a", 0, 0, 0], ["Pd", "1c", 0.5, 0.5, 0.5], ["Cu", "1b", 0.5, 0.5, 0], ["Cu", "1d", 0, 0, 0.5], ["In", "2g", 0, 0.5, 0.7566]], "relaxed_in": "r²SCAN", "starting_structure": "a calculated one from the Open Quantum Materials Database"}, "ground_state": {"method": "r²SCAN", "program": "dft", "energy_above_hull_meV_per_atom": 18, "magnetic_order": "none"}, "notes_on_the_results": {"notes": ["The free electrons' plasma energy is 3.90 eV (4.0 across c and 3.8 along c). The mean ε₁ first rises through zero at 0.68 eV, but with an ε₂ of 31 that is too damped to count as a plasmon. The lowest zero that is sharp, or has little loss, is the plasmon at 13.47 eV.", "Up to 8 eV, the mean ε₂ of the transitions between bands has local peaks of 33 at 1.1 eV and 16 at 3.8 eV. It is already over 1 at 0.3 eV, the lowest energy that is looked at, so no onset is given. A clear window, in which it stays under 1 just above the plasmon, is looked for only where the plasmon lies under 5 eV.", "The absorption of a small sphere of it in water has no strong, clear peak between 0.5 and 5 eV, but rises to 46 μm² per μm³ by 5 eV. The sphere's plasmon needs ε₁ near −3.5 and a small ε₂.", "From 1.43 eV to 1.64 eV, ε₁ is negative for one polarisation and positive for another, and that is the widest of several such stretches. But to count as hyperbolic it has to be larger in size than ε₂ in both, and no such range is 0.05 eV wide. Within that stretch it comes nearest at 1.56 eV, where ε is −1.1 + 24i across c and 1.1 + 24i along c."]}, "run_times": {"this_property": ["r²SCAN single point with independent-particle optics (8 atoms, 490 k-points, 245-point k-mesh for the optics, 138 bands, k·p interpolation between the k-points): 72 s on 4 vCPUs (AMD EPYC)."]}}